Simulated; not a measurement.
{"formula": "SrHfN2", "space_group": "R-3m", "property": "surface energy and band edges", "of": {"face": "(1 0 -1 1)", "termination": "half a plane of Sr, with N at 0.66 Å beneath it as cut"}, "method": {"name": "r²SCAN on a slab, with HSE06 for the band edges that are marked so", "program": "dft", "known_error": "In our tests on ten faces, ionisation energies were on average 0.4 eV off in HSE06 and 0.8 in r²SCAN, and up to 1.1 and 1.7 too low (MgO), and seven faces' affinities 0.3 and 0.4 eV off on average, and up to 0.9 and 1.2; the surface energy is untested."}, "notes": ["The cut leaves half of one plane on each side, and a face that ends in a whole plane can have very different values.", "The cut breaks 15.0 Sr–N (2.63 Å) and 10.0 Hf–N (2.26 Å) bonds per nm², for the two new faces together.", "The slab is bare and stoichiometric. A learned potential (PET-OMat) chose its cut and starting positions, from which r²SCAN relaxed it, with its middle held. A reconstruction may have been missed.", "The values leave out spin–orbit coupling.", "The remaining notes are on the crystal's structure and ground state.", "A real form can lie above another if it is made at high pressure or temperature. DFT can also misrank two forms, as r²SCAN puts rutile above anatase, and hcp Co above bcc."], "caution": "Some of these results are doubtful; see the notes after them.", "structure": {"cell": {"a": 3.341, "c": 17.712}, "sites": [["Sr", "3a", 0, 0, 0], ["Hf", "3b", 0, 0, 0.5], ["N", "6c", 0, 0, 0.2328]], "relaxed_in": "r²SCAN", "starting_structure": "a calculated one from the Materials Project", "slab": {"atoms": 56, "thickness_A": 20.0, "surface_cell": {"a": 6.21, "b": 6.68, "gamma": 74.4}}}, "values": {"surface_energy_J_per_m2": 1.29, "ionisation_energy_eV": 1.76, "electron_affinity_eV": 1.12, "ionisation_energy_hse06_eV": 2.04, "electron_affinity_hse06_eV": 0.85, "gap_at_face_eV": 0.63, "tensile_surface_stress_averaged_over_directions_N_per_m": 0.6, "outer_atoms_move_out_from_slab_middle_A": {"Sr": 0.43}}, "ground_state": {"method": "r²SCAN", "program": "dft", "energy_above_hull_meV_per_atom": 17, "magnetic_order": "none"}, "notes_on_the_results": {"notes": ["The ionisation energy lies outside the usual range, so it may be wrong.", "The remaining notes are on the crystal's structure and ground state.", "The crystal lies 17 meV per atom above another structure of this formula, one from the Materials Project in space group P4/nmm.", "At its size, the gap in r²SCAN is typically 20 to 40% too narrow, by our tests, and can be under half the real one."]}, "run_times": {"this_property": ["The learned potential PET-OMat, first guess at the structure, which DFT may not use (4 atoms): 7 s on 4 vCPUs (AMD EPYC).", "The learned potential PET-OMat, screening and relaxations of candidate slabs, 3 runs (at most 128 atoms): from 43 s (1 face) to 2.7 min (13 faces) on 16 vCPUs, summing to 4.3 min.", "r²SCAN relaxation in a fixed cell, 6 runs (cell with vacuum): from 17 s (24 atoms, 28 k-points, 5 steps) to 58 s (60 atoms, 12 k-points, 6 steps) on 16 vCPUs (AMD EPYC), summing to 4.1 min.", "r²SCAN single point, 8 runs (cell with vacuum): from 16 s (24 atoms, 36 k-points) to 61 s (60 atoms, 20 k-points) on 16 vCPUs (AMD EPYC), summing to 4.2 min.", "r²SCAN single point, 4 runs: from 10 s (4 atoms, 504 k-points) to 18 s (24 atoms, 15 k-points, cell with vacuum) on 4 vCPUs (AMD EPYC), summing to 59 s.", "r²SCAN single point with band energies, 3 runs (cell with vacuum): from 44 s (36 atoms, 36 k-points, bands at 28 k-points) to 1.8 min (60 atoms, 20 k-points, bands at 20 k-points) on 16 vCPUs (AMD EPYC), summing to 3.9 min.", "r²SCAN single point with band energies, 2 runs (4 atoms, bands at 1 k-point): 5 s (256 k-points) and 6 s (432 k-points) on 4 vCPUs (AMD EPYC).", "HSE06 single point (4 atoms, 256 k-points): 6 s on 16 vCPUs (AMD EPYC).", "HSE06 single point, 3 runs (cell with vacuum): from 4.5 min (24 atoms, 15 k-points) to 30 min (40 atoms, 9 k-points) on 16 vCPUs (AMD EPYC), summing to 55 min.", "Together these used 19 vCPU-hours.", "These runs were for 3 cuts of its faces together."]}}